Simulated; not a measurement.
{"formula": "Ca5Bi3", "space_group": "P6_3/mcm", "property": "phonon-limited electrical resistivity", "method": {"name": "An attempt at harmonic phonons and their coupling to each spin's electrons by linear response in PBEsol, without spin–orbit coupling, and then at the Boltzmann equation with the spins held as they came out, whose result our own script scales to the converged plasma energies", "program": "dft"}, "notes": ["Magnons and disorder of the spins are left out. They add to the resistivity and mix the two spins' currents, the more so the nearer the ordering temperature is, which isn't calculated here. Spin–orbit coupling, which mixes the spins, is left out too, and may matter with Bi.", "The second relaxation and the linear response have no dispersion forces.", "These numbers are for spins that are held in order, which can itself make directions differ. If the real crystal orders only below 300 K, or not at all, then at 300 K its current isn't polarised, and any disordered moments may scatter more than the phonons do.", "It's in PBEsol since we don't run r²SCAN's linear response on magnets."], "caution": "Some of these results are doubtful; see the notes after them.", "values": {"resistivity_300K_microohm_cm": null}, "structure": {"cell": {"a": 9.161, "c": 7.05}, "sites": [["Ca", "4d", "1/3", "2/3", 0], ["Ca", "6g", 0.2498, 0, 0.25], ["Bi", "6g", 0.6105, 0, 0.25]], "relaxed_in": "r²SCAN+rVV10", "starting_structure": "a calculated one from the Materials Cloud three-dimensional crystals database, as copied in the data set Massive Atomic Diversity"}, "ground_state": {"method": "r²SCAN+rVV10", "program": "dft", "energy_above_hull_meV_per_atom": 11, "magnetic_order": "ferromagnetic", "kind_of_order_is_decided_in_this_method": false}, "notes_on_the_results": {"notes": ["No value is given. Its moments change by 100% with the smearing and k-points of the linear response, so they are too fragile for it.", "The run's numbers follow all the same. They may be far off.", "The DFT code relaxed the crystal again in PBEsol, starting from the ground state's magnetic order, where its volume is 1.7% smaller. The moments within its atoms' spheres are 32% below the ground state's, and its net moment is 0.61 μB per formula unit, against the ground state's 0.93. Linear response gave its harmonic phonons and their coupling to each spin's electrons, on a mesh that stands for a supercell 14 Å wide.", "With the spins held as they came out, the Boltzmann equation gives a perfect crystal 394 μΩ cm from phonons at 300 K, as the inverse of its mean conductivity. It is 430 in the plane of a and b, and 338 along c. The mean free path, weighted by the current, comes out at 3.27 nm, far over the 1.07 that λ_tr and the carriers' speeds give, so it isn't among the values. A few carriers with next to nowhere to scatter to probably swamp its mean, and may make the resistivity too low. The main carriers' path is so short that a real crystal's resistivity would begin to saturate.", "Carriers, in PBEsol: those of one spin have a plasma energy of 0.80 eV and 0.35 states per eV per atom, with λ = 0.54 and λ_tr = 0.57. Those of the other have a plasma energy of 0.80 eV and 0.35 states per eV per atom, with λ = 0.55 and λ_tr = 0.57. λ_tr counts each collision by how much it turns the current.", "The two spins conduct alike along every direction, so the current isn't polarised.", "By Drude's formula, the resistivity is scaled from the plasma energies on the Fermi surface's mesh to the converged ones. On half as many points along each axis of that mesh, it differs by up to 8%. For a spin that carries much of the current, the density of states on the mesh for the Fermi surface is 5% below the converged one, so λ is probably about as much too low. The phonons' own mesh wasn't refined.", "The remaining notes are on the crystal's structure and ground state.", "The crystal lies 11 meV per atom above another structure of this formula, one from the Materials Project in space group Pnma.", "The magnetic order is undecided, since a rougher run with opposed spins, which are slight within the atomic spheres, ended near or below parallel spins and wasn't followed up. DFT often gives a metal weak moments that the real one lacks, so this one's may not be real."], "on_the_method": {"known_error": "It leaves out magnons and disorder of the spins, and in our tests it gave 0.24 to 0.79 times the measured resistivities of seven magnets that are ordered at 300 K, and Fe's current a polarisation of 21%, against 77% measured in a film (arXiv:2412.20531). Those runs had passed the checks that this one failed."}}, "run_times": {"this_property": ["PBEsol single point (16 atoms, 36 k-points, spin-polarised): 26 s on 4 vCPUs (Intel Xeon).", "PBEsol single point (16 atoms, 252 k-points, spin-polarised): 32 s on 16 vCPUs (Intel Xeon).", "PBEsol relaxation (16 atoms, 96 k-points, spin-polarised, 4 steps): 9 s on 16 vCPUs (AMD EPYC).", "PBEsol DFPT electron–phonon coupling with its ground state and Boltzmann resistivity (16 atoms, 4×4×4 k-mesh, 2×2×2 q-mesh, 12×12×12 fine k- and q-mesh, spin-polarised): 7.5 h on 60 vCPUs (Intel Xeon).", "Together these used 449 vCPU-hours."]}}